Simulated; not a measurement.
{"formula": "SrMg3TiN4", "space_group": "I4_1/a", "property": "point defect", "of": {"defect": "Mg on Sr's site"}, "method": {"name": "r²SCAN supercell at one k-point, searched from several starting structures in PBEsol, corrected for its size, and set against HSE06's band edges", "program": "VASP 6.6.1, with our DFT code for the band edges and the permittivity, and pydefect 0.10.1 for the correction", "known_error": "This sort of defect wasn't checked systematically, but donors' levels deeper than 0.1 eV were 0.4 eV from measured ones on average, and anion vacancies' 0.6 eV, and localised holes were up to 0.8 eV too deep; formation energies were 0.5 eV off for Schottky and Frenkel pairs, nearly all in halides, and a like calculation of neutral oxygen vacancies was 0.8 eV off."}, "notes": ["Charges from +2 to −2 were calculated, in a supercell of 72 atoms whose images lie 10.8 Å apart. There, at one mean-value k-point, away from Γ, VASP relaxed 18 defect structures with PBEsol, and then, with r²SCAN, the best at each charge that the defect held. A relaxation stops, often at its first step in the second functional, once it is predicted to gain under 4 meV more in the first or 8 meV in the second, and that gain is counted. One that runs out of steps may have up to 50 meV left. The size correction (after Kumagai and Oba) uses a static permittivity of 15 to 22 by axis.", "N₂ is taken as no richer than at 1000 K and 1 bar, and all else is at 0 K.", "The remaining notes are on the crystal's structure and ground state.", "The gap in r²SCAN is typically 20 to 30% too narrow, by our tests."], "caution": "Some of these results are doubtful; see the notes after them.", "values": {"host_band_gap_eV": 3.59, "stable_charges": [1, 0, -1], "transition_levels": [{"charges": "+1/0", "above_valence_band_eV": 0.28, "below_conduction_band_eV": 3.32}, {"charges": "0/-1", "above_valence_band_eV": 3.31, "below_conduction_band_eV": 0.28}], "formation_energy_with_fermi_level_at_valence_band_top_eV": {"+1": 1.43, "0": 1.71, "-1": 5.02, "-2": 8.62}, "formation_energy_with_fermi_level_in_mid_gap_eV": 1.71, "growth_for_these_energies": {"favours_the_defect": "most", "chemical_potentials_from_elements_at_0_K_eV": {"Mg": 0.0, "Sr": -0.53}, "in_equilibrium_with": ["solid Mg₃N₂ from the Materials Project", "solid MgTiN₂ from the Materials Project"]}, "opposite_growth": {"chemical_potentials_from_elements_at_0_K_eV": {"Mg": -0.89, "Sr": -0.52}, "in_equilibrium_with": ["solid Sr₄TiN₄ from the Materials Project"], "adds_to_formation_energy_eV": 0.89}, "unpaired_electrons": {"+1": 1, "0": 0, "-1": 1}, "capture_of_a_carrier": {"charge_before": -1, "captures": "hole", "zero_phonon_line_eV": 3.31, "relaxation_energy_eV": 0.69, "mean_phonon_energy_meV": 64, "huang_rhys_factor": null, "classical_barrier_to_nonradiative_capture_eV": 2.47, "emission_peak_if_radiative_eV": 2.62, "emission_width_at_300_K_eV": 0.54}}, "structure": {"origin_choice": 2, "cell": {"a": 11.845, "c": 13.731}, "sites": [["Sr", "16f", 0.2446, 0.0042, 0.3155], ["Mg", "16f", 0.0158, 0.4021, 0.8177], ["Mg", "16f", 0.023, 0.4083, 0.5596], ["Mg", "16f", 0.0237, 0.4078, 0.0626], ["Ti", "16f", 0.0273, 0.4205, 0.31], ["N", "16f", 0.0631, 0.0862, 0.4276], ["N", "16f", 0.0657, 0.0787, 0.1943], ["N", "16f", 0.0758, 0.0759, 0.6864], ["N", "16f", 0.0848, 0.0837, 0.9422]], "relaxed_in": "r²SCAN", "starting_structure": "a guess, made by putting other elements into another crystal's structure, and relaxing or resizing it with learned potentials"}, "ground_state": {"method": "r²SCAN", "program": "our DFT code", "energy_above_hull_meV_per_atom": 0, "magnetic_order": "none"}, "notes_on_the_results": {"notes": ["Aligned by the mean electrostatic potential, HSE06's valence-band top lies 0.51 eV below r²SCAN's, and its conduction-band bottom 0.03 eV above r²SCAN's, whose gap is 3.06 eV with the supercell's settings. Unless it is said below, a deep level stays put while those edges move, so its depth changes by that edge's shift.", "At the level (+1/0) the hole is localised on and around one N (one with 3 Mg, 1 Sr and 1 Ti neighbours). Its energy is taken from the orbital that it empties, in the distorted cell with that orbital filled, since r²SCAN would spread it out, and moves with the valence-band top from r²SCAN to HSE06. In our tests holes that spread this far over their neighbours came out 0.2 to 0.3 eV too deep in a cell of the usual size.", "At a charge of 0, it has 5 N at 2.26 to 2.94 Å, 3 Mg at 2.83 to 3.38 Å and 2 Ti at 3.20 to 3.37 Å, where Sr had 8 N at 2.76 to 3.10 Å, 3 Mg at 3.34 Å and 3 Ti at 3.34 Å (of which 1 Ti is now 3.64 Å away and 3 N are now 3.16 to 3.82 Å away), and lies 0.7 Å off the site. At a charge of −1, with one unpaired electron and 61% of the atoms' spin on four Ti and four N, it has 4 N at 2.23 to 2.56 Å, 2 Mg at 2.91 to 3.01 Å and 2 Ti at 3.07 to 3.35 Å, where Sr had 8 N at 2.76 to 3.10 Å, 3 Mg at 3.34 Å and 3 Ti at 3.34 Å (of which 1 Mg is now 3.71 Å away, 1 Ti is now 3.85 Å away and 4 N are now 3.35 to 3.81 Å away), and lies 0.9 Å off the site. At a charge of +1 the defect has the localised hole. 29% of its orbital is on one N, with 36% in all on two more N nearby. The first N's bond to Ti, of 1.91 Å, hardly changes, its 3 bonds to Mg, of 2.00 to 2.09 Å, lengthen by 0.04 Å, and its bond to Sr, of 2.97 Å, shortens by 0.03 Å. Farther out, one Mg at 3.16 Å moves most, by 0.24 Å.", "At a charge of −1 the defect can capture a hole from the valence-band top, which frees 3.31 eV. The atoms then move, by 5.0 amu^½ Å in mass-weighted distance, and give 0.69 eV to phonons, so the emission peaks at 2.62 eV. Of that relaxation, 0.18 eV is the correction for the cell's size, mostly for the ions' polarisation beyond it. The motion and its forces are only those within the cell. By the forces that set off that motion, the phonons' mean energy is 64 meV, and so the Huang–Rhys factor is 11. That makes the band 0.50 eV wide at half its height in the cold, and 0.54 eV at 300 K. The two states' parabolas cross 2.5 eV up, which is the classical barrier to capture without light. Any error in HSE06's gap passes into these energies. Stiff modes rule the phonons' mean energy, and far softer ones the atoms' motion, so that Huang–Rhys factor can't be trusted. In our tests in GaN, this method's emission peaks were 0.15 to 0.9 eV too low.", "With the Fermi level at the valence-band top, the formation energy is 2.78 eV at a charge of +2. By these runs that charge is never stable, and in a larger cell the defect may not keep it.", "At a charge of +1 the hole is no deeper than so loose a carrier can come out too deep, so it may not be localised at all. An electron that might trap itself beside it wasn't sought. Only the nearest neighbours are listed, so longer bonds may be left out. HSE06 often makes so wide a gap too narrow, by a few tenths of an eV or, in the widest, by over 2 eV, so levels may lie further from one edge or both than is given, and one just inside the true gap may be missed. The edges' error also passes into the formation energies of charged states, and of those with a shallow or localised carrier."]}, "run_times": {"this_property": ["Our DFT code, r²SCAN single point (72 atoms, 16 k-points): 14 s on 16 vCPUs (Intel Xeon).", "Our DFT code, HSE06 single point with band energies (72 atoms, 2×2×2 k-mesh, bands at 2 k-points): 4.5 min on 32 vCPUs (Intel Xeon).", "Our DFT code, r²SCAN single point with band energies (72 atoms, 3×3×3 k-mesh, bands at 4 k-points): 13 s on 16 vCPUs (AMD EPYC).", "Our DFT code, r²SCAN DFPT Γ-point phonons, permittivity and Born charges with their ground state (72 atoms, 16 k-points, further k-points of its own for the field's response): 10 min on 16 vCPUs (Intel Xeon).", "pydefect, finite-size charge corrections, 26 runs: 2 to 3 s each on 4 vCPUs (Intel Xeon), summing to 55 s.", "Its runs, timed or not, include those on the perfect crystal, and any on an element, but not those behind its hull of competing phases."]}}